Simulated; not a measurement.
{"formula": "BaZrP", "space_group": "P4/nmm", "property": "orbital make-up of the electronic states", "method": {"name": "r²SCAN+rVV10, with Löwdin's projections of the states", "program": "our DFT code", "known_error": "In our tests on 61 crystals, our DFT code and VASP agreed within 0.05 eV on a centre and 1 point on a share nine times in ten, but another choice of orbitals often changes a share by 10 to 60% of itself, and typically moves a centre by 0.1 eV, or by 0.3 for an early metal's d and 0.7 for a metal's p."}, "notes": ["Our DFT code projects the states on free atoms' orbitals, made orthogonal by Löwdin's method, and our own script averages over energy, so counts and shares are approximate.", "A shell's centre is the mean energy of the middle 80% of its filled states, over all its element's atoms, and its marks are the means around their 10% and 90% points. Its count includes its share of the bonds, so a formally empty shell has one too.", "Energies are from the Fermi level, and states are counted down to −17 eV. A shell may have gaps between its marks, so its centre is a mean and needn't be a level. Weight in a distant band can pull a mark far out, and the centre too.", "Densities of states are of both spins, and are converged to about 5%, except beside narrow peaks and in dips. Those at the Fermi level are averaged over about 0.1 eV, so beside a steep edge they take in its tail.", "The rest of the states lies in shells that aren't named, such as most elements' outer s, or in no orbital, as between the atoms. Most metals' empty p shells aren't projected on, so their neighbours' counts and shares take in part of that weight.", "The empty d shell of Ba is projected on for the shares, and not for the counts.", "The d shell of Ba is wide enough to take in part of the neighbours' states, so its weight at the Fermi level can be too high.", "These states are calculated without spin–orbit coupling, which would split Ba 5p."], "structure": {"origin_choice": 2, "cell": {"a": 4.209, "c": 10.605}, "sites": [["Ba", "2c", 0.25, 0.25, 0.3036], ["Zr", "2a", 0.75, 0.25, 0], ["P", "2c", 0.25, 0.25, 0.8376]], "relaxed_in": "r²SCAN+rVV10", "starting_structure": "a calculated one from the Alexandria database"}, "values": {"filled_shells": {"Ba 5p": {"electrons_per_atom": 6.0, "centre_eV": -14.16, "lower_mark_eV": -14.5, "upper_mark_eV": -13.9}, "Zr 4d": {"electrons_per_atom": 3.3, "centre_eV": -1.75, "lower_mark_eV": null, "upper_mark_eV": -0.3}, "P 3p": {"electrons_per_atom": 4.3, "centre_eV": -3.08, "lower_mark_eV": -4.0, "upper_mark_eV": -1.9}}, "states_at_the_fermi_level_per_eV_per_atom": 0.44, "mean_states_per_eV_per_atom_in_ranges_from_the_fermi_level": {"−1.5 to 0 eV": 0.66, "−0.3 to 0 eV": 0.58, "0 to 0.3 eV": 0.7, "0 to 1.5 eV": 0.65}, "shares_at_the_fermi_level_percent": {"Zr 4d": 58, "Ba 5d": 25, "P 3p": 5, "the rest": 12}, "states_at_the_fermi_level_per_eV_per_atom_of_its_element": {"Ba 5d": 0.33, "Zr 4d": 0.76, "P 3p": 0.067}}, "ground_state": {"method": "r²SCAN+rVV10", "program": "our DFT code", "energy_above_hull_meV_per_atom": null, "magnetic_order": "antiferromagnetic"}, "notes_on_the_results": {"notes": ["Part of Zr 4d lies far down, among the s bands, which pull its lower mark down to −5.8 eV, so that isn't given as a value.", "Within 1.5 eV of the Fermi level the density of states, per eV and atom and averaged over about 0.1 eV, is highest (1.39) at −0.55 eV. It stays above half of that from −0.88 to −0.23 eV. Within 1.5 eV of the Fermi level it is lowest (0.064) at the lower end of that range.", "The remaining notes are on the crystal's structure and ground state.", "The spin density's absolute value adds up to 0.44 μB per formula unit, and the moments within atomic spheres, without their signs, to 0.14. Before it's relaxed, this state lies 1.4 meV per atom below the one without spin, and 1.4 on a finer k-mesh. DFT often gives a metal weak moments that the real one lacks, so this one's may not be real.", "The lowest ferrimagnetic state lies 1.1 meV per atom above this one, with the full k-points and before either is relaxed.", "The energy above the hull has no value, since the competing phases weren't searched for spins that no one atom holds, which could lower them too. The crystal's state without spin lies at least 101 meV per atom above the hull, by our list of measured and predicted phases in the same method, and perhaps much more."]}, "run_times": {"this_property": ["Our DFT code, r²SCAN+rVV10 single point with density of states, 2 runs (12 atoms, 180 k-points, 896-point k-mesh for the density of states, spin-polarised): 2.0 to 2.2 min each on 16 vCPUs (Intel Xeon).", "Of these, the runs added for the analysis of the shells (methods run: r²SCAN+rVV10) used 35 vCPU-minutes.", "Of these, the runs added for the analysis of the Fermi level (methods run: r²SCAN+rVV10) used 33 vCPU-minutes.", "A calculation may also rest on runs that weren't added for it."]}}